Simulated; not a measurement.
{"formula": "TcAl6", "space_group": "Cmcm", "property": "orbital make-up of the electronic states", "method": {"name": "r²SCAN, with Löwdin's projections of the states", "program": "our DFT code", "known_error": "In our tests on 61 crystals, our DFT code and VASP agreed within 0.05 eV on a centre and 1 point on a share nine times in ten, but another choice of orbitals often changes a share by 10 to 60% of itself, and typically moves a centre by 0.1 eV, or by 0.3 for an early metal's d and 0.7 for a metal's p."}, "notes": ["Our DFT code projects the states on free atoms' orbitals, made orthogonal by Löwdin's method, and our own script averages over energy, so counts and shares are approximate.", "A shell's centre is the mean energy of the middle 80% of its filled states, over all its element's atoms, and its marks are the means around their 10% and 90% points. Its count includes its share of the bonds, so a formally empty shell has one too.", "Energies are from the Fermi level, and states are counted down to −12 eV, or −17 for Al 3p. A shell may have gaps between its marks, so its centre is a mean and needn't be a level. Weight in a distant band can pull a mark far out, and the centre too.", "Densities of states are of both spins, and are converged to about 5%, except beside narrow peaks and in dips. Those at the Fermi level are averaged over about 0.1 eV, so beside a steep edge they take in its tail.", "The rest of the states lies in shells that aren't named, such as most elements' outer s, or in no orbital, as between the atoms. Most metals' empty p shells aren't projected on, so their neighbours' counts and shares take in part of that weight."], "values": {"filled_shells": {"Tc 4d": {"electrons_per_atom": 6.6, "centre_eV": -2.47, "lower_mark_eV": -4.8, "upper_mark_eV": -0.9}, "Al 3p": {"electrons_per_atom": 2.1, "centre_eV": -4.08, "lower_mark_eV": -8.4, "upper_mark_eV": -0.9}}, "states_at_the_fermi_level_per_eV_per_atom": 0.22, "mean_states_per_eV_per_atom_in_ranges_from_the_fermi_level": {"−1.5 to 0 eV": 0.44, "−0.3 to 0 eV": 0.25, "0 to 0.3 eV": 0.22, "0 to 1.5 eV": 0.29}, "shares_at_the_fermi_level_percent": {"Al 3p": 53, "Tc 4d": 25, "the rest": 21}, "states_at_the_fermi_level_per_eV_per_atom_of_its_element": {"Tc 4d": 0.38, "Al 3p": 0.13}}, "structure": {"cell": {"a": 7.585, "b": 6.549, "c": 8.958}, "sites": [["Tc", "4c", 0, 0.0423, 0.25], ["Al", "8e", 0.1761, 0, 0], ["Al", "8f", 0, 0.3652, 0.1002], ["Al", "8g", 0.1815, 0.7083, 0.25]], "relaxed_in": "r²SCAN", "starting_structure": "a calculated one from the Materials Project"}, "ground_state": {"method": "r²SCAN", "program": "our DFT code", "energy_above_hull_meV_per_atom": 14, "magnetic_order": "none"}, "notes_on_the_results": {"notes": ["Within 1.5 eV of the Fermi level the density of states, per eV and atom and averaged over about 0.1 eV, is highest (0.72) at −1.05 eV. It stays above half of that from −1.48 to −0.53 eV. Within 1.5 eV of the Fermi level it is lowest (0.21) at +0.10 eV."]}, "run_times": {"this_property": ["Our DFT code, r²SCAN single point with density of states (14 atoms, 196 k-points, 1,352-point k-mesh for the density of states): 18 s on 16 vCPUs (AMD EPYC)."]}}